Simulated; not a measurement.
{"formula": "Li3As", "space_group": "P6_3/mmc", "property": "Seebeck coefficient against doping and temperature", "of": {"carriers": "electrons"}, "method": {"name": "Boltzmann equation at a constant relaxation time, on r²SCAN's bands with spin–orbit coupling", "program": "The DFT code and BoltzTraP2 26.3.1", "known_error": "In our tests on 18 doped crystals with gaps under 1 eV in r²SCAN, it missed 76 measured coefficients by 24 μV/K in the median, and nine in ten by under 100."}, "notes": ["BoltzTraP2 interpolated the bands from 99 k-points that symmetry leaves distinct, and misses further points near the edges by about 2 meV.", "Each mass is that of one parabolic band with as many electrons and the same conductivity or Seebeck coefficient. Those are of the electrons alone, and count the undoped crystal's own among them.", "The values without an axis are for grains of all orientations side by side.", "While one sign of carrier conducts, the coefficient depends on how the relaxation time changes with energy, and not on its length. The second set of values has scattering in proportion to the density of states, which in doped crystals missed measurements by more, nearly always falling short, and sometimes had the wrong sign.", "The highest power factor is sought among the dopings of 10¹⁷ to 10²¹ per cm³ that give the coefficient the carriers' own sign, and leave the Fermi level within 0.5 eV of the gap.", "Doping only moves the Fermi level in the static crystal's bands, which is crude at 10²¹ per cm³. Phonon drag and polarons are left out, and whether the crystal can be so doped or so heated isn't calculated."], "caution": "Some of these results are doubtful; see the notes after them.", "structure": {"cell": {"a": 4.353, "c": 7.772}, "sites": [["Li", "2b", 0, 0, 0.25], ["Li", "4f", "1/3", "2/3", 0.5848], ["As", "2c", "1/3", "2/3", 0.25]], "relaxed_in": "r²SCAN", "starting_structure": "a measured one from the Crystallography Open Database"}, "values": {"net_doping_per_cm3": [1e+18, 1e+19, 1e+20, 1e+21], "seebeck_coefficient_microvolt_per_K": {"300 K": [-402, -211, -68, null], "600 K": [-492, -297, -123, null], "900 K": [-531, -349, -166, null]}, "seebeck_coefficient_with_scattering_by_density_of_states_microvolt_per_K": {"300 K": [-352, -168, -43, null], "600 K": [-443, -249, -86, null], "900 K": [-489, -299, -121, null]}, "seebeck_coefficient_by_axis_microvolt_per_K": {"a": {"300 K": [-402, -211, -68, null], "600 K": [-492, -297, -123, null], "900 K": [-525, -349, -166, null]}, "c": {"300 K": [-402, -211, -68, null], "600 K": [-492, -297, -123, null], "900 K": [-540, -349, -165, null]}}, "conductivity_over_relaxation_time_1e18_per_ohm_m_s": {"300 K": [0.091, 0.9, 8.6, null], "600 K": [0.088, 0.88, 8.4, null], "900 K": [0.088, 0.85, 8.2, null]}, "conductivity_over_relaxation_time_by_axis_1e18_per_ohm_m_s": {"a": {"300 K": [0.079, 0.78, 7.5, null], "600 K": [0.076, 0.76, 7.3, null], "900 K": [0.077, 0.74, 7.1, null]}, "c": {"300 K": [0.12, 1.1, 11, null], "600 K": [0.11, 1.1, 11, null], "900 K": [0.11, 1.1, 10, null]}}, "undoped_seebeck_coefficient_microvolt_per_K": {"600 K": -428, "900 K": -302}, "undoped_seebeck_coefficient_with_scattering_by_density_of_states_microvolt_per_K": {"600 K": -688, "900 K": -514}, "undoped_seebeck_coefficient_by_axis_microvolt_per_K": {"a": {"600 K": -251, "900 K": -171}, "c": {"600 K": -768, "900 K": -549}}, "undoped_conductivity_over_relaxation_time_1e18_per_ohm_m_s": {"600 K": 0.00042, "900 K": 0.018}, "undoped_conductivity_over_relaxation_time_by_axis_1e18_per_ohm_m_s": {"a": {"600 K": 0.00041, "900 K": 0.018}, "c": {"600 K": 0.00043, "900 K": 0.019}}, "undoped_carriers_of_each_sign_per_cm3": {"600 K": 3500000000000000.0, "900 K": 1.6e+17}, "fermi_level_above_the_conduction_band_bottom_eV": {"300 K": [-0.05, 0.01, 0.15, null], "600 K": [-0.17, -0.04, 0.14, null], "900 K": [-0.3, -0.11, 0.11, null]}, "conductivity_mass_in_electron_masses": {"300 K": [0.31, 0.31, 0.33, null], "600 K": [0.32, 0.32, 0.33, null], "900 K": [0.33, 0.33, 0.34, null]}, "seebeck_mass_in_electron_masses": {"300 K": [0.49, 0.49, 0.5, null], "600 K": [0.5, 0.5, 0.5, null], "900 K": [0.5, 0.5, 0.51, null]}, "highest_power_factor_over_relaxation_time_1e10_W_per_m_K2_s": {"300 K": 4.7, "600 K": 13, "900 K": 23}, "doping_at_that_power_factor_per_cm3": {"300 K": 3e+19, "600 K": 9e+19, "900 K": 2e+20}, "seebeck_coefficient_at_that_power_factor_microvolt_per_K": {"300 K": -134, "600 K": -133, "900 K": -137}, "gap_of_these_bands_eV": 0.96}, "ground_state": {"method": "r²SCAN", "program": "dft", "energy_above_hull_meV_per_atom": 0, "magnetic_order": "none"}, "notes_on_the_results": {"notes": ["The undoped crystal's own electrons and holes change the coefficient by 10 μV/K or more up to 10¹⁸ per cm³ at 900 K, and the second set's often at heavier doping and lower temperature too. Those values hang on the gap, and on giving electrons and holes the same relaxation time. r²SCAN usually makes a gap too narrow. HSE06 gives these bands a gap of 1.08 eV.", "The bands have a gap of 0.96 eV, against a gap of 1.05 eV without spin–orbit coupling.", "Within 0.3 eV of their bottom, the conduction bands have minima at K (2 valleys). Valleys with a barrier of under 15 meV between them count as one.", "The undoped values hang on the gap, and the coefficient above all on the assumption that electrons and holes have the same relaxation time. At 600 K they hold only for a perfect crystal, since a real one's defects can outnumber so few carriers. At 300 K the gap is too wide for the sums to give them.", "A null Seebeck coefficient at one doping is where the Fermi level would lie over 0.5 eV beyond the gap, which wasn't calculated.", "The remaining notes are on the crystal's structure and ground state.", "Learned potentials relaxed some other structures of this formula and put them higher, and DFT didn't calculate them, so one may still be lower.", "At its size, the gap in r²SCAN is typically 20 to 40% too narrow, by our tests, and can be under half the real one."]}, "run_times": {"this_property": ["r²SCAN+SOC single point with band energies, 2 runs (8 atoms, 81 k-points): 6 s (bands at 36 k-points) and 7 s (bands at 80 k-points) on 16 vCPUs (AMD EPYC).", "r²SCAN+SOC single point with band energies (8 atoms, 81 k-points, bands at 23 k-points): 8 s on 4 vCPUs (AMD EPYC).", "BoltzTraP2, band interpolation and Boltzmann transport (8 atoms, 6 bands, 99 irreducible k-points): 6 s on 4 vCPUs (AMD EPYC).", "BoltzTraP2, band interpolation and search for valleys (8 atoms, 6 bands, 99 irreducible k-points): 3 s on 4 vCPUs (AMD EPYC).", "Together these used 4.6 vCPU-minutes."]}}